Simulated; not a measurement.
{"reaction": "[Ti(OH)₄(H₂O)₂] + C₄H₆O₆ ⇌ [Ti(C₄H₄O₆)(OH)₂(H₂O)₂] + 2 H₂O", "what": "Exchange of hydroxide, oxide or water for C₄H₆O₆, to give Ti(IV) with 1 × L-tartrate, at a net charge of 0", "ligand": {"name": "L-tartrate", "as_a_neutral_molecule": "C₄H₆O₆", "SMILES_without_its_movable_protons,_and_with_its_donors_numbered": "[O-:2]C(=[O:3])[C@H]([O-:1])[C@@H]([O-:6])C([O-:4])=[O:5]"}, "about": "An equilibrium in water at 25 °C and infinite dilution, of the sort that decides what wet etches, cleans and polishes dissolve and keep in solution. A complex here has one central atom, and is given in its lowest form found, with whatever number of bound waters that has. Ions and ligands are crossed to fill series, so many of these species would really precipitate, polymerise or react further, or form too slowly to be seen, and none of that is considered.", "series": ["Exchange of hydroxide, oxide or water for C₄H₆O₆, to give M(IV) with 1 × L-tartrate, at a net charge of 0", "Exchange of hydroxide, oxide or water for L, with a charge of 0, to give Ti(IV) with 1 × L, at a net charge of 0", "Exchange of hydroxide, oxide or water for C₄H₆O₆, to give Ti(IV) with n × L-tartrate, at a net charge of 0", "Exchange of hydroxide, oxide or water for C₄H₆O₆, to give Ti(IV) with 1 × L-tartrate, at a net charge of q"], "method": {"solvent": "There are two models of the water, both inside a continuum. The fuller one gives each solute 12 explicit outer waters, beyond any that are bound to its centre. The other has no outer waters. The continuum has no hydrogen bonds, and hydrates small or highly charged ions too weakly, so without outer waters a reaction that neutralises charge is often too favourable by many powers of ten.", "structures": "The learned potential OrbMol-v2, with a cheap continuum and corrections from DFT, searched the number of bound waters, the donors, the protons' places, the shape and the conformation. The lowest forms were then relaxed in B3LYP-D4 by PySCF, in C-PCM water with SMD's radii, with def2-SVP on H to F, def2-TZVP on heavier atoms (less the main groups' f functions), and diffuse functions on N, chalcogens and halogens. They were ranked by their free energy in ωB97M-V, the main method, less 8 kJ/mol for each bound water, which is our estimate of its gain from outer waters. The lowest was given outer waters, as were any close second and any likely form with one or two more bound waters, which may last only among outer ones. The lowest of those was then taken, by that method and the potential's vibrations, or by DFT's own where those were in doubt. It's used in every method. The model with no outer waters uses the form from which that cluster was begun, which needn't be its own lowest. Except under its clusters, a species is described below as it is with no outer waters.", "outer_waters": "The learned potential searched about 250 arrangements of the outer waters on that form, and B3LYP-D4 relaxed the whole of the likeliest cluster in which the solute keeps its protons and ligands. Its vibrations are from one-sided differences of DFT's forces, less the potential's estimate of their anharmonic error. A solute X has the chemical potential of X(H₂O)₁₂, less that of (H₂O)₁₂ at a twelfth of the liquid's concentration. One minimum so stands for the liquid's many arrangements. Bound waters may come off as it relaxes, which leaves more than 12 outer ones, and those further ones are subtracted at water's own chemical potential. The solute's conformation isn't searched again among the waters, so it may keep an inner hydrogen bond that they would really open. A free ligand, or an ion with only water's ligands, usually has the mean of two or three independent searches. Any CCSD(T) value with outer waters is ωB97M-V's, plus what CCSD(T) changes in the reaction without them, in which each proton is for this counted as H₃O⁺ less H₂O. There is none if a species has another form among the waters.", "free_energies": "All methods share the terms for nuclear motion: a rigid rotor with B3LYP-D4's unscaled harmonic vibrations, from differences of its forces, with Grimme's free-rotor entropy for modes under about 100 cm⁻¹. Small imaginary wavenumbers, which waters' nearly free turns often give, count as real. The terms include the spin's multiplicity and the symmetry number, which for a complex and its clusters is that of its donors on the nearest ideal polyhedron, halved if it's chiral and its ligand isn't. A linear complex has the whole molecule's, if that is larger. Other forms, conformers and orbital degeneracy aren't counted. Solutes are at 1 mol/L, and water is the pure liquid.", "stand_ins": "So it searched again, with a closed-shell element standing in for the centre, for the outer waters of [Ti(OH)₄(H₂O)₂], and for the outer waters of [Ti(C₄H₄O₆)(OH)₂(H₂O)₂]. DFT relaxed both results with the real element, and the second was taken if it was clearly lower or a new form.", "energies": "Final energies are single points by PySCF, in the def2-TZVPD basis with density fitting, in SMD's continuum of water at 25 °C, with SMD18's radii for Br and I and at least 2 Å for each metal. Elements past Kr have def2's scalar-relativistic core potentials, and there is no other relativity, no spin–orbit coupling and no counterpoise correction. The second continuum is C-PCM, with 1.2 times the van der Waals radii (1.32 Å for H, and at least 2.4 Å for metals) and no surface tensions. The values in a vacuum are on the same structures. There most ions with two or more negative charges don't bind their last electrons, which only the basis holds in.", "water": "With outer waters, a water molecule's chemical potential is the step from (H₂O)₁₂ to (H₂O)₁₃, by the means of about 16 searches of each. Without them, it's that of one molecule in the continuum, at 55.34 mol/L.", "properties": "Charges, spins and Wiberg's bond orders are of ωB97M-V's orbitals in SMD, in intrinsic atomic orbitals that are built on the free atoms' Hartree–Fock orbitals. The frontier levels are that calculation's too, where the lowest empty one is often a diffuse state, and the dipole is about the centre of mass.", "tests": "Of 464 species that were searched again with twice the starts, 13 came out over 14 kJ/mol lower with outer waters, which is 2.5 powers of ten in a constant, and 13 as much higher. The largest fall was 25 kJ/mol. Of 925 searches of outer waters on ions that had several, 1 ended over 25 kJ/mol above their middle one, or the lower of two. Such a stray is left out, but wouldn't be noticed in a complex with a ligand, which nearly always has only one. In 189 reactions with no outer waters, ωB97M-V/def2-QZVPPD was 2.9 kJ/mol from the main method on average (4.2% of their free energies' mean size). In 189 reactions with no outer waters, ωB97M-V by Psi4 was 0.9 kJ/mol from the main method on average (1.3% of their free energies' mean size).", "runs": "The runs below include those on rival forms, whose warnings needn't apply to the forms that are used."}, "results": [{"model": "with 12 outer waters", "equation": "[Ti(OH)₄(H₂O)₂] + C₄H₆O₆ ⇌ [Ti(C₄H₄O₆)(OH)₂(H₂O)₂] + 2 H₂O", "known_error": "We found too few measured constants of this sort to check it. As a rough guide, this is the check of our binding constants. Against 553 binding constants that were measured, or follow from measured constants, ωB97M-V's values with 12 outer waters were 2.5 powers of ten off on average (50% of their mean size), with a mean error of +1.8.", "scatter": "Independent searches of one solute's outer waters scatter by about 6 kJ/mol, which here is a standard deviation of about 1.4 in the value.", "log₁₀ K of exchange": {"ωB97M-V": 11.0, "PBE0-D3(BJ)": 11.8, "r²SCAN-D4": 10.4}, "agreement": "The 3 methods agree in sign, and span 1.4, or 13% of ωB97M-V's value. They share the structures and the model of the water, whose errors aren't in that spread."}, {"model": "with no outer waters", "equation": "[Ti(OH)₄(H₂O)₂] + C₄H₆O₆ ⇌ [Ti(C₄H₄O₆)(OH)₂(H₂O)₂] + 2 H₂O", "known_error": "We found too few measured constants of this sort to check it. As a rough guide, this is the check of our binding constants. Against 553 binding constants that were measured, or follow from measured constants, ωB97M-V's values with no outer waters were 9.3 powers of ten off on average (185% of their mean size), with a mean error of +9.3.", "log₁₀ K of exchange": {"ωB97M-V": 10.6, "PBE0-D3(BJ)": 11.3, "r²SCAN-D4": 10.9, "LC-ωPBE-D3(BJ)": 11.7}, "agreement": "The 4 methods agree in sign, and span 1.1, or 10% of ωB97M-V's value. They share the structures and the model of the water, whose errors aren't in that spread.", "in_another_continuum": {"ωB97M-V in C-PCM": 10.1}}], "free_energy's_parts_kJ_per_mol": {"ωB97M-V energy in a vacuum": -28.9, "ωB97M-V SMD solvation": -33.0, "B3LYP-D4 nuclear motion, with spin and symmetry": 1.2, "total with no outer waters": -60.8, "ωB97M-V change to the model with outer waters": -2.1, "total with 12 outer waters": -62.9}, "species": [{"species": "[Ti(OH)₄(H₂O)₂]", "spin": "singlet", "coordination_number": 6, "shape": "distorted octahedral", "opposite_each_other": ["H₂O and OH", "H₂O and OH", "OH and OH"], "bonds_to_the_centre": [{"donor": "OH", "B3LYP-D4_lengths_Å": [1.843, 1.851, 1.873, 1.9], "ωB97M-V_bond_orders": [0.96, 0.92, 0.86, 0.77]}, {"donor": "H₂O", "B3LYP-D4_lengths_Å": [2.32, 2.424], "ωB97M-V_bond_orders": [0.22, 0.17]}], "ωB97M-V_charges_e": {"Ti": 1.49, "OH, on average": -0.43, "H₂O, on average": 0.12}, "most_positive_proton": {"on": "O", "ωB97M-V_charge_e": 0.427, "B3LYP-D4_bond_length_Å": 0.97}, "ωB97M-V_levels_eV": {"highest filled": -10.737, "lowest empty": 0.595}, "ωB97M-V_dipole_D": 10.85, "ωB97M-V_SMD_solvation_energy_kJ_per_mol": -156.3, "B3LYP-D4_zero_point_energy_kJ_per_mol": 260.5, "symmetry_number": 2, "searched": {"relaxations by the learned potential": 264, "constitutions ranked by DFT": 17, "forms that DFT began to relax": 7}, "other_forms": [{"form": "[Ti(OH)₄]", "spin": "singlet", "shape": "tetrahedral", "donors": {"OH": 4}, "free_energy_above_it_with_no_outer_waters_kJ_per_mol": {"ωB97M-V": -23.2, "PBE0-D3(BJ)": -31.7, "r²SCAN-D4": -17.3, "LC-ωPBE-D3(BJ)": -33.4}}, {"form": "[Ti(OH)₄(H₂O)]", "spin": "singlet", "shape": "trigonal bipyramidal", "donors": {"OH": 4, "H₂O": 1}, "free_energy_above_it_with_no_outer_waters_kJ_per_mol": {"ωB97M-V": -15.1, "PBE0-D3(BJ)": -18.9, "r²SCAN-D4": -11.7, "LC-ωPBE-D3(BJ)": -19.8}}], "forms_compared_with_outer_waters": {"about": "Each is from its own search, and as DFT left it. Their free energies are by ωB97M-V and the learned potential's vibrations, and are unsure by about 10 kJ/mol. ", "forms": [{"form": "[Ti(OH)₄(H₂O)₂]", "spin": "singlet", "shape": "octahedral", "donors": {"OH": 4, "H₂O": 2}, "free_energy_kJ_per_mol": 0}, {"form": "[Ti(OH)₄(H₂O)]", "spin": "singlet", "shape": "trigonal bipyramidal", "donors": {"OH": 4, "H₂O": 1}, "free_energy_kJ_per_mol": 0}, {"form": "[Ti(OH)₄]", "spin": "singlet", "shape": "tetrahedral", "donors": {"OH": 4}, "free_energy_kJ_per_mol": 4}]}, "its_clusters_with_outer_waters": [{"hydrogen_bonds_given_to_the_outer_waters": 8, "hydrogen_bonds_taken_from_them": 6, "ωB97M-V_charge_on_them_e": 0.03, "B3LYP-D4_bonds_to_the_centre_Å": {"OH": [1.845, 1.846, 1.859, 1.969], "H₂O": [2.232, 2.536]}, "ωB97M-V_chemical_potential_less_that_with_no_outer_waters_kJ_per_mol": 7.1}, {"hydrogen_bonds_given_to_the_outer_waters": 6, "hydrogen_bonds_taken_from_them": 6, "ωB97M-V_charge_on_them_e": 0.01, "B3LYP-D4_bonds_to_the_centre_Å": {"OH": [1.823, 1.834, 1.872, 1.958], "H₂O": [2.372, 2.415]}, "ωB97M-V_chemical_potential_less_that_with_no_outer_waters_kJ_per_mol": -1.8}]}, {"species": "C₄H₆O₆", "spin": "singlet", "the_ligands'_movable_protons_are_on": {"carboxyl O": 2, "alcohol O": 2}, "most_positive_proton": {"on": "O", "ωB97M-V_charge_e": 0.438, "B3LYP-D4_bond_length_Å": 0.977}, "ωB97M-V_most_negative_donor's_charge_e": -0.63, "ωB97M-V_levels_eV": {"highest filled": -10.452, "lowest empty": 0.773}, "ωB97M-V_dipole_D": 5.71, "ωB97M-V_SMD_solvation_energy_kJ_per_mol": -78.4, "B3LYP-D4_zero_point_energy_kJ_per_mol": 299.2, "symmetry_number": 1, "searched": {"relaxations by the learned potential": 220, "constitutions ranked by DFT": 1, "forms that DFT began to relax": 5}, "its_clusters_with_outer_waters": [{"hydrogen_bonds_given_to_the_outer_waters": 3, "hydrogen_bonds_taken_from_them": 6, "ωB97M-V_charge_on_them_e": 0.05, "ωB97M-V_chemical_potential_less_that_with_no_outer_waters_kJ_per_mol": 4.9}, {"hydrogen_bonds_given_to_the_outer_waters": 4, "hydrogen_bonds_taken_from_them": 5, "ωB97M-V_charge_on_them_e": 0.13, "ωB97M-V_chemical_potential_less_that_with_no_outer_waters_kJ_per_mol": 5.6}, {"hydrogen_bonds_given_to_the_outer_waters": 3, "hydrogen_bonds_taken_from_them": 4, "ωB97M-V_charge_on_them_e": 0.14, "ωB97M-V_chemical_potential_less_that_with_no_outer_waters_kJ_per_mol": -3.9}]}, {"species": "[Ti(C₄H₄O₆)(OH)₂(H₂O)₂]", "spin": "singlet", "coordination_number": 6, "shape": "distorted octahedral", "opposite_each_other": ["H₂O and OH", "H₂O and alcohol O of C₄H₄O₆", "OH and carboxyl O of C₄H₄O₆"], "bonds_to_the_centre": [{"donor": "alcohol O of C₄H₄O₆", "B3LYP-D4_lengths_Å": [1.848], "ωB97M-V_bond_orders": [0.9]}, {"donor": "carboxyl O of C₄H₄O₆", "B3LYP-D4_lengths_Å": [2.062], "ωB97M-V_bond_orders": [0.42]}, {"donor": "OH", "B3LYP-D4_lengths_Å": [1.828, 1.836], "ωB97M-V_bond_orders": [0.99, 0.98]}, {"donor": "H₂O", "B3LYP-D4_lengths_Å": [2.147, 2.281], "ωB97M-V_bond_orders": [0.31, 0.23]}], "ωB97M-V_charges_e": {"Ti": 1.49, "C₄H₄O₆": -1.04, "OH, on average": -0.36, "H₂O, on average": 0.14}, "the_ligands'_movable_protons_are_on": {"alcohol O": 1, "carboxyl O": 1}, "most_positive_proton": {"on": "O", "ωB97M-V_charge_e": 0.445, "B3LYP-D4_bond_length_Å": 0.972}, "ωB97M-V_levels_eV": {"highest filled": -10.084, "lowest empty": 0.461}, "ωB97M-V_dipole_D": 14.17, "ωB97M-V_SMD_solvation_energy_kJ_per_mol": -206.2, "B3LYP-D4_zero_point_energy_kJ_per_mol": 441.5, "symmetry_number": 1, "searched": {"relaxations by the learned potential": 792, "constitutions ranked by DFT": 96, "forms that DFT began to relax": 18}, "other_forms": [{"form": "[Ti(C₄H₃O₆)(OH)(H₂O)₂]", "spin": "singlet", "shape": "octahedral", "donors": {"carboxyl O of C₄H₃O₆": 2, "alcohol O of C₄H₃O₆": 1, "H₂O": 2, "OH": 1}, "the_ligands'_movable_protons_are_on": {"alcohol O": 1}, "free_energy_above_it_with_no_outer_waters_kJ_per_mol": {"ωB97M-V": 3.5, "PBE0-D3(BJ)": 3.0, "r²SCAN-D4": 3.7, "LC-ωPBE-D3(BJ)": 0.3}}, {"form": "[Ti(C₄H₄O₆)(OH)₂(H₂O)]", "spin": "singlet", "shape": "octahedral", "donors": {"carboxyl O of C₄H₄O₆": 2, "alcohol OH of C₄H₄O₆": 1, "H₂O": 1, "OH": 2}, "the_ligands'_movable_protons_are_on": {"alcohol O, bound to the centre": 1, "alcohol O": 1}, "free_energy_above_it_with_no_outer_waters_kJ_per_mol": {"ωB97M-V": 7.8, "PBE0-D3(BJ)": 8.7, "r²SCAN-D4": 11.8, "LC-ωPBE-D3(BJ)": 5.0}}], "B3LYP-D4_harmonic_wavenumbers_cm⁻¹": "42 51 58 81 101 114 125 133 153 176 189 195 209 215 217 237 251 266 294 307 324 333 339 353 400 418 462 494 507 546 560 592 595 600 637 669 670 680 697 787 844 900 910 929 998 1076 1140 1194 1224 1245 1295 1322 1347 1362 1383 1566 1614 1676 1783 3054 3107 3464 3570 3739 3787 3791 3798 3802 3814", "B3LYP-D4_atoms_Å": "Ti 0.000 0.000 0.000; O -1.166 1.208 1.197; C -0.594 2.246 1.710; O -1.142 3.080 2.430; C 0.896 2.363 1.325; O 1.229 1.292 0.487; C 1.782 2.379 2.579; O 1.613 1.182 3.329; C 3.252 2.533 2.175; O 3.661 3.480 1.533; O 4.059 1.561 2.575; H 1.035 3.326 0.802; H 1.518 3.260 3.183; O -0.629 0.652 -1.588; O -1.714 -1.275 0.215; O 1.040 -1.373 -0.636; O 0.457 -0.950 2.023; H 1.401 1.391 4.252; H 3.529 0.902 3.075; H -0.745 1.601 -1.757; H -1.547 -2.223 0.351; H -2.389 -1.019 0.866; H 1.499 -2.016 -0.074; H 0.858 -0.271 2.614; H -0.322 -1.281 2.496", "its_clusters_with_outer_waters": [{"hydrogen_bonds_given_to_the_outer_waters": 6, "hydrogen_bonds_taken_from_them": 6, "ωB97M-V_charge_on_them_e": 0.14, "B3LYP-D4_bonds_to_the_centre_Å": {"alcohol O of C₄H₄O₆": [1.863], "carboxyl O of C₄H₄O₆": [2.18], "OH": [1.781, 1.856], "H₂O": [2.132, 2.192]}, "ωB97M-V_chemical_potential_less_that_with_no_outer_waters_kJ_per_mol": -15.3}], "the_first_cluster's_B3LYP-D4_atoms_Å": "Ti 0.000 0.000 0.000; O -1.137 1.580 0.982; C -0.430 2.561 1.381; O -0.879 3.637 1.829; C 1.084 2.336 1.300; O 1.334 1.153 0.602; C 1.653 2.276 2.732; O 1.045 1.254 3.498; C 3.163 2.034 2.686; O 3.929 2.728 2.047; O 3.587 1.008 3.410; H 1.538 3.202 0.787; H 1.506 3.259 3.207; O -0.523 0.781 -1.600; O -1.856 -1.050 0.033; O 0.983 -1.340 -0.641; O 0.035 -0.795 2.042; H 0.383 1.640 4.145; H 2.799 0.602 3.839; H -1.134 1.558 -1.576; H -1.921 -1.801 -0.621; H -2.195 -1.377 0.906; H 0.910 -2.192 -1.156; H 0.397 -0.110 2.659; H -0.821 -1.093 2.424; O 0.677 5.823 2.523; H 0.146 5.037 2.263; H 0.107 6.580 2.324; O -1.998 -2.851 -1.939; H -2.784 -3.412 -2.025; H -2.110 -2.108 -2.595; O -2.564 -1.462 2.573; H -3.106 -2.156 2.976; H -3.080 -0.618 2.602; O 0.626 -3.574 -2.046; H 0.806 -4.379 -1.537; H -0.358 -3.484 -2.055; O -3.968 0.345 -1.273; H -3.329 -0.118 -0.689; H -4.836 0.235 -0.858; O -2.556 2.688 -1.759; H -3.181 1.954 -1.572; H -2.732 3.359 -1.060; O -2.862 3.280 3.734; H -3.220 2.442 3.361; H -2.199 3.538 3.055; O -4.867 4.685 2.274; H -5.626 4.087 2.198; H -4.254 4.235 2.897; O -2.942 4.627 0.215; H -3.724 4.639 0.810; H -2.216 4.330 0.802; O -3.517 1.041 2.243; H -2.738 1.271 1.681; H -4.290 1.141 1.666; O -0.694 2.288 5.196; H -0.994 1.634 5.846; H -1.516 2.618 4.757; O -2.176 -0.571 -3.355; H -3.003 -0.260 -2.940; H -1.484 -0.119 -2.812"}], "run_times": ["a search by a learned potential (OrbMol-v2, with a cheap continuum), with single points by B3LYP-D4 in C-PCM water in PySCF, 2 runs (3 to 18 atoms): 18 to 147 s each on 8 vCPUs (AMD EPYC).", "relaxation of the likeliest forms by B3LYP-D4 in C-PCM water, in PySCF, 5 runs (15 to 25 atoms): 50 to 654 s each on 8 vCPUs (AMD EPYC, Intel Xeon).", "a search by a learned potential (OrbMol-v2, with a cheap continuum), with single points and forces by B3LYP-D4 in C-PCM water in PySCF (18 atoms): 146 s on 8 vCPUs (Intel Xeon).", "relaxation of the likeliest forms by B3LYP-D4 in C-PCM water, in PySCF (3 atoms): 17 s on 4 vCPUs (AMD EPYC).", "vibrations by B3LYP-D4 in C-PCM water, in PySCF, 3 runs (3 to 12 atoms): 5 to 366 s each on 4 vCPUs (AMD EPYC).", "def2-TZVPD single points in PySCF, in four functionals in SMD water, and in ωB97M-V also in C-PCM and a vacuum, 10 runs (3 to 16 atoms): 11 to 541 s each on 4 vCPUs (AMD EPYC).", "vibrations by B3LYP-D4 in C-PCM water, in PySCF, 5 runs (15 to 25 atoms): 182 to 1,396 s each on 16 vCPUs (AMD EPYC, Intel Xeon).", "a search for forms with more bound waters by a learned potential (OrbMol-v2, with a cheap continuum), with single points by B3LYP-D4 in C-PCM water in PySCF, 2 runs (18 to 28 atoms): 66 to 108 s each on 8 vCPUs (AMD EPYC, Intel Xeon).", "a search of outer waters by a learned potential (OrbMol-v2, with a cheap continuum), 12 runs (45 to 61 atoms): 400 to 1,414 s each on 32 vCPUs (AMD EPYC, Intel Xeon).", "relaxation with outer waters by B3LYP-D4 in C-PCM water, in PySCF, 19 runs (45 to 52 atoms): 397 to 1,223 s each on 16 vCPUs (AMD EPYC, Intel Xeon).", "a search of outer waters by a learned potential (OrbMol-v2, with a cheap continuum), with a closed-shell stand-in for the centre, 9 runs (45 to 61 atoms): 612 to 1,769 s each on 32 vCPUs (AMD EPYC, Intel Xeon).", "def2-TZVPD single points in PySCF, in three functionals in SMD water, 11 runs (45 to 52 atoms): 791 to 1,201 s each on 16 vCPUs (AMD EPYC, Intel Xeon).", "vibrations with outer waters by B3LYP-D4 in C-PCM water, in PySCF, 14 runs (51 to 61 atoms): 1,324 to 3,797 s each on 32 vCPUs (AMD EPYC, Intel Xeon).", "a search by a learned potential (OrbMol-v2, with a cheap continuum), with single points by B3LYP-D4 in C-PCM water in PySCF, 2 runs (16 to 31 atoms): 230 to 714 s each on 16 vCPUs (AMD EPYC, Intel Xeon).", "relaxation of the likeliest forms by B3LYP-D4 in C-PCM water, in PySCF (28 atoms): 833 s on 16 vCPUs (AMD EPYC).", "a search by a learned potential (OrbMol-v2, with a cheap continuum), with single points and forces by B3LYP-D4 in C-PCM water in PySCF, 2 runs (28 to 31 atoms): 757 to 814 s each on 16 vCPUs (AMD EPYC).", "def2-TZVPD single points in PySCF, in four functionals in SMD water, and in ωB97M-V also in C-PCM and a vacuum, 11 runs (22 to 25 atoms): 629 to 975 s each on 8 vCPUs (AMD EPYC, Intel Xeon).", "relaxation with outer waters by B3LYP-D4 in C-PCM water, in PySCF, 2 runs (61 atoms): 1,395 to 1,720 s each on 32 vCPUs (AMD EPYC, Intel Xeon).", "def2-TZVPD single points in PySCF, in three functionals in SMD water (61 atoms): 1,493 s on 32 vCPUs (Intel Xeon)."]}